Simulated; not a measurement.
{"formula": "Sr2CaMoO6", "space_group": "Pmmn", "property": "elastic stiffness", "method": {"name": "r²SCAN, from the stresses under small strains with the atoms relaxed, at 0 K", "program": "dft", "known_error": "In our tests of r²SCAN on semiconductors and insulators without moments, the bulk modulus was typically 6% from the measured one (167 crystals), and the shear modulus 4%, mostly too high (57)."}, "notes": ["The remaining notes are on the crystal's structure and ground state.", "A real form can lie above another if it is made at high pressure or temperature. DFT can also misrank two forms, as r²SCAN puts rutile above anatase, and hcp Co above bcc.", "The gap in r²SCAN is typically 20 to 30% too narrow, by our tests."], "caution": "Some of these results are doubtful; see the notes after them.", "values": {"bulk_modulus_GPa": null, "shear_modulus_GPa": null, "young_modulus_GPa": null, "poisson_ratio": null, "elastically_stable": null, "elastic_constants_GPa": null, "density_g_per_cm3": 4.76}, "structure": {"origin_choice": 2, "cell": {"a": 5.759, "b": 8.22, "c": 6.008}, "sites": [["Sr", "4e", 0.25, 0.0132, 0.2032], ["Ca", "2a", 0.25, 0.25, 0.7278], ["Mo", "2b", 0.25, 0.75, 0.7586], ["O", "4e", 0.25, 0.5188, 0.7787], ["O", "4f", 0.5058, 0.25, 0.4444], ["O", "4f", 0.5202, 0.25, 0.9977]], "relaxed_in": "r²SCAN", "starting_structure": "a calculated one from the Materials Project"}, "ground_state": {"method": "r²SCAN", "program": "dft", "energy_above_hull_meV_per_atom": 63, "magnetic_order": "none"}, "notes_on_the_results": {"notes": ["A strain of about 1% moves atoms by up to 0.74 Å, and that cell ends about 31 meV per atom below the relaxed crystal. So the crystal is unstable, or only a small barrier keeps it from a lower structure, and there are no reliable elastic constants. Atoms of the site O2, counting that element's sites in the structure's order, move furthest, one of them roughly along [10−1], under the strain ε₂ = −1%, ε₅ = +1.5% (x along a and y in the plane of a and b).", "A linear fit to the stresses all the same gives, in GPa, C₁₁ = 189, C₁₂ = 63.3, C₁₃ = 73.1, C₂₂ = 258, C₂₃ = 65.1, C₃₃ = 145, C₄₄ = −32.4, C₅₅ = 23.5, C₆₆ = 109 (atoms relaxed under strains of about 1%, x along a and y in the plane of a and b). By those the crystal would be mechanically unstable. These numbers may be far off, and don't count as results.", "That fit includes the lower structure's stress, so its numbers aren't this crystal's.", "The remaining notes are on the crystal's structure and ground state.", "The crystal's relaxation began in space group Pmm2 with 20 atoms in the primitive cell, and ended within 0.03 Å of the higher symmetry of space group Pmmn.", "The crystal lies 63 meV per atom above another structure of this formula, a measured one (COD 1536764) in space group P2_1/c."]}, "run_times": {"this_property": ["r²SCAN relaxation in a fixed cell for the elastic constants, 6 runs (20 atoms, 72 k-points): from 20 s (8 steps) to 35 s (9 steps) on 16 vCPUs (AMD EPYC), summing to 2.7 min."]}}